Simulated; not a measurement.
{"formula": "MgHgCd2S4", "space_group": "I-42m", "property": "surface energy and band edges", "of": {"face": "(1 1 0)", "terminations": ["MgHgS2, with Cd2S2 at 2.05 Å beneath it as cut", "Cd2S2, with MgHgS2 at 2.05 Å beneath it as cut"]}, "method": {"name": "r²SCAN+rVV10 on a slab, with HSE06 for the band edges that are marked so", "program": "dft", "known_error": "In our tests on ten faces, ionisation energies were on average 0.4 eV off in HSE06 and 0.8 in r²SCAN, and up to 1.1 and 1.7 too low (MgO), and seven faces' affinities 0.3 and 0.4 eV off on average, and up to 0.9 and 1.2; the surface energy is untested."}, "notes": ["The cut breaks 4.2 Cd–S (2.53 Å), 2.1 Hg–S (2.56 Å) and 2.1 Mg–S (2.44 Å) bonds per nm², for the two new faces together.", "The slab's two sides differ, so its energy and stress are their means, and any pair of numbers is in the order of the terminations.", "The slab is bare and stoichiometric. A learned potential (PET-OMat) chose its cut and starting positions, from which r²SCAN+rVV10 relaxed it, with its middle held. A reconstruction may have been missed.", "The values leave out spin–orbit coupling.", "The remaining notes are on the crystal's structure and ground state.", "The gap in r²SCAN+rVV10 is typically 20 to 30% too narrow, by our tests."], "structure": {"cell": {"a": 5.8, "c": 11.644}, "sites": [["Mg", "2a", 0, 0, 0], ["Hg", "2b", 0, 0, 0.5], ["Cd", "4d", 0, 0.5, 0.25], ["S", "8i", 0.2409, 0.2409, 0.1227]], "relaxed_in": "r²SCAN+rVV10", "starting_structure": "a calculated one from the Alexandria database", "slab": {"atoms": 40, "thickness_A": 20.5, "surface_cell": {"a": 7.12, "b": 7.12, "gamma": 109.7}}}, "values": {"mean_surface_energy_J_per_m2": 0.57, "ionisation_energy_eV": [6.3, 6.36], "electron_affinity_eV": [4.7, 4.76], "ionisation_energy_hse06_eV": [6.67, 6.71], "electron_affinity_hse06_eV": [4.45, 4.5], "mean_tensile_surface_stress_averaged_over_directions_N_per_m": 0.1, "outer_atoms_move_out_from_slab_middle_A": [{"Mg": -0.43, "Hg": -0.42, "S": 0.15}, {"S": 0.16, "Cd": -0.45}]}, "ground_state": {"method": "r²SCAN+rVV10", "program": "dft", "energy_above_hull_meV_per_atom": 29, "magnetic_order": "none"}, "run_times": {"this_property": ["The learned potential PET-OMat, first guess at the structure, which DFT may not use (8 atoms): 9 s on 4 vCPUs (AMD EPYC).", "The learned potential PET-OMat, screening and relaxations of candidate slabs, 4 runs (at most 128 atoms): from 31 s (1 face) to 3.9 min (13 faces) on 16 vCPUs (AMD EPYC), summing to 6.7 min.", "r²SCAN+rVV10 single point, 6 runs (cell with vacuum): from 18 s (40 atoms, 9 k-points) to 49 s (64 atoms, 15 k-points) on 16 vCPUs (AMD EPYC), summing to 2.8 min.", "r²SCAN+rVV10 single point, 8 runs: from 10 s (8 atoms, 54 k-points) to 52 s (16 atoms, 105 k-points) on 4 vCPUs (AMD EPYC), summing to 3.6 min.", "r²SCAN+rVV10 relaxation in a fixed cell, 6 runs (cell with vacuum): from 12 s (24 atoms, 9 k-points, 4 steps) to 60 s (64 atoms, 6 k-points, 6 steps) on 16 vCPUs, summing to 3.2 min.", "r²SCAN+rVV10 single point with band energies, 3 runs (cell with vacuum): from 38 s (40 atoms, 9 k-points, bands at 13 k-points) to 2.2 min (64 atoms, 15 k-points, bands at 18 k-points) on 16 vCPUs (AMD EPYC), summing to 3.5 min.", "r²SCAN+rVV10 single point with band energies, 2 runs (8 atoms, bands at 1 k-point): 6 s (32 k-points) and 8 s (75 k-points) on 4 vCPUs (AMD EPYC).", "HSE06 single point (8 atoms, 75 k-points): 11 s on 16 vCPUs (AMD EPYC).", "HSE06 single point, 2 runs (24 atoms, cell with vacuum): 2.5 min (4 k-points) and 4.0 min (9 k-points) on 16 vCPUs (AMD EPYC).", "HSE06 single point (48 atoms, 6 k-points, cell with vacuum): 29 min on 32 vCPUs (AMD EPYC).", "Together these used 22 vCPU-hours.", "These runs were for 3 cuts of its faces together."]}}